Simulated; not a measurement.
{"formula": "CaRh4Ge2", "space_group": "P4_2/mnm", "property": "optical response and colour of a metal", "method": {"name": "r²SCAN", "program": "dft", "known_error": "In our tests on 21 metals, its reflectance near 633 nm missed the measured one by 4 percentage points in the median, but by 19 to 28 in copper, TiN and AuAl₂, and in an earlier test by 38 in VN."}, "notes": ["The spectrum is that of independent particles, without local fields or spin–orbit coupling. The free electrons' damping isn't calculated, but taken as 0.1 eV. The transitions between bands are smeared by 0.1 eV, and their lifetimes, which would smooth peaks and dips, are left out.", "A reflectance is a flat surface's at normal incidence, and the colour is that of its mirror reflection in daylight. They and ε are means over polarisations. The film is free-standing and has that mean ε, and the sunlight is AM1.5G. The sphere is far smaller than the wavelength, and a value for a range is a mean over photon energy. The dip is the lowest clear local minimum from 390 to 750 nm, and its place is only rough.", "The lowest plasmon is taken as the first energy at which ε₁ rises through zero with an ε₂ under 2, or under 5 if that zero is sharp. The strongest peak of energy loss can lie far higher. Over 8 eV ε₁ often grazes zero, so the plasmon can be many eV wide, and another zero could have counted. Its energy hasn't been tested against measurement."], "structure": {"cell": {"a": 7.685, "c": 3.851}, "sites": [["Ca", "2a", 0, 0, 0], ["Rh", "8i", 0.1582, 0.5763, 0], ["Ge", "4f", 0.2726, 0.2726, 0]], "relaxed_in": "r²SCAN", "starting_structure": "a calculated one from the Alexandria database"}, "values": {"unscreened_plasma_energy_of_free_electrons_eV": 3.42, "least_unscreened_plasma_energy_over_polarisations_eV": 2.78, "polarisation_of_plasmon_and_onset": "along c", "lowest_plasmon_eV": 14.77, "interband_onset_eV": null, "reflectance_percent": {"450 nm": 61, "550 nm": 61, "633 nm": 58, "650 nm": 58}, "permittivity_at_633_nm": {"ε1": 2.4, "ε2": 27}, "dip_in_reflectance": {"wavelength_nm": 670, "reflectance_percent": 57}, "interband_ε2": {"0.5 eV": 50, "0.75 eV": 46, "1 eV": 40, "1.25 eV": 32, "1.5 eV": 31, "2 eV": 27, "3 eV": 14, "5 eV": 5.5}, "colour_CIELAB": {"L*": 82, "a*": -2, "b*": 0, "C*": 2}, "sunlight_absorbed_by_an_opaque_piece_percent": 39, "daylight_through_a_10_nm_film_percent": 16, "width_of_hyperbolic_range_eV": 0.0, "absorption_of_a_small_sphere_in_water_um2_per_um3": {"400 to 700 nm": 13, "700 to 1350 nm": 4.2}, "mean_interband_ε2_from_800_to_2500_nm": 39}, "ground_state": {"method": "r²SCAN", "program": "dft", "energy_above_hull_meV_per_atom": 49, "magnetic_order": "none"}, "notes_on_the_results": {"notes": ["The free electrons' plasma energy is 3.42 eV (2.8 across c and 4.4 along c). The plasmon is given for light polarised along c, where the crystal conducts best. That polarisation's ε₁ first rises through zero at 6.81 eV, but with an ε₂ of 4.1 that is too damped to count as a plasmon. With such a loss a zero counts only if its width is under a fifth of its energy, and this one's width is 2.79 eV. The lowest zero that is sharp, or has little loss, is the plasmon at 14.77 eV.", "For light polarised along c, the ε₂ of the transitions between bands is already over 1 at 0.3 eV, the lowest energy that is looked at, so no onset is given. A clear window, in which it stays under 1 just above the plasmon, is looked for only where the plasmon lies under 5 eV.", "At 633 nm, by axis, ε is 6.5 + 29i across c and −5.8 + 22i along c. Depending on the polarisation, it reflects 57% across c and 61% along c, a contrast of 4 points.", "The absorption of a small sphere of it in water has no strong, clear peak between 0.5 and 5 eV, but rises to 79 μm² per μm³ by 5 eV. The sphere's plasmon needs ε₁ near −3.5 and a small ε₂.", "From 0.56 eV to 2.18 eV, ε₁ is negative for one polarisation and positive for another, and that is the widest of several such stretches. But to count as hyperbolic it has to be larger in size than ε₂ in both, and no such range is 0.05 eV wide. Within that stretch it comes nearest at 0.84 eV, where ε is 19 + 42i across c and −28 + 62i along c."]}, "run_times": {"this_property": ["r²SCAN single point with independent-particle optics (14 atoms, 252 k-points, 63-point k-mesh for the optics, 227 bands, k·p interpolation between the k-points): 3.1 min on 4 vCPUs (AMD EPYC)."]}}